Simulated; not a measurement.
{"formula": "Bi2S3", "space_group": "Pnma", "property": "the optical frequencies, with the atoms that move in each", "method": {"name": "lattice dynamics at Γ, starting from the crystal as relaxed in AM05", "program": "VASP 6.6.1", "run_in": "AM05", "as_run": ["VASP calculated the vibrations at Γ from displacements in AM05, for the relaxed crystal."], "in_general": "The harmonic frequencies at the zone centre of the primitive cell are calculated in the ground state's own method and magnetic order, for a metal or an insulator. They leave out the longitudinal shift, anharmonicity and the rest of the zone, so they can't show that a crystal is stable. Against 15 or more crystals' measurements, r²SCAN's and HSE06's highest frequency was typically 2 or 3% off, more if soft. Our DFT code gives the force constants, or VASP the forces on displaced atoms, from which our own scripts take them. The scripts impose the crystal's symmetry and the acoustic sum rule, and find the modes."}, "notes": ["VASP calculated the vibrations at Γ from displacements in AM05, for the relaxed crystal."], "caution": "Some of these results are doubtful; see the notes after them.", "structure": {"cell": {"a": 11.449, "b": 3.968, "c": 11.017}, "sites": [["Bi", "4c", 0.016, 0.25, 0.1747], ["Bi", "4c", 0.3403, 0.25, 0.969], ["S", "4c", 0.0476, 0.25, 0.6296], ["S", "4c", 0.2137, 0.25, 0.3082], ["S", "4c", 0.3769, 0.25, 0.555]], "relaxed_in": "AM05", "starting_structure": "a measured one from the Crystallography Open Database"}, "values": {"lowest_optical_vibration_at_Γ_in_cm⁻¹": 15, "highest_vibration_at_Γ_without_the_longitudinal_shift_in_cm⁻¹": 292}, "notes_on_the_results": {"notes": ["Optical vibrations at Γ in cm⁻¹, each with the element that has the largest share of its kinetic energy: 15 (84% Bi), 27 (91% Bi), 30 (92% Bi), 33 (97% Bi), 37 (97% Bi), 39 (95% Bi), 40 (86% Bi), 46 (94% Bi), 46 (95% Bi), 49 (86% Bi), 50 (95% Bi), 51 (95% Bi), 55 (87% Bi), 56 (93% Bi), 72 (91% Bi), 77 (83% Bi), 77 (87% Bi), 80 (81% Bi), 83 (92% Bi), 96 (93% Bi), 102 (91% Bi), 109 (82% S), 115 (76% S), 121 (85% S), 131 (89% S), 167 (98% S), 170 (98% S), 172 (96% S), 176 (98% S), 182 (90% S), 184 (94% S), 186 (82% S), 187 (96% S), 197 (96% S), 198 (95% S), 202 (95% S), 203 (95% S), 211 (99% S), 211 (99% S), 218 (91% S), 218 (89% S), 219 (95% S), 220 (99% S), 222 (98% S), 234 (94% S), 235 (98% S), 236 (94% S), 237 (91% S), 252 (94% S), 259 (96% S), 263 (92% S), 263 (95% S), 269 (90% S), 270 (94% S), 275 (94% S), 279 (92% S), 292 (90% S). In a polar crystal these are the transverse frequencies.", "The lowest frequency is too near zero to tell whether the crystal would distort, since for such a vibration a real one under 20 cm⁻¹ can't be told from an imaginary one.", "Each element's frequency in cm⁻¹, if one of its atoms moved in every primitive cell, all in step, with the other atoms held, as a root mean square over sites and directions: Bi 85 and S 209. That leaves out the forces between an atom and its own copies, the nearest 4.0 Å away, so an atom that moved alone could be far faster. The root mean square of all the frequencies at Γ, with the three acoustic ones as zero, is 171 cm⁻¹."], "on_the_method": {"caveats": ["The lowest frequency is too near zero to tell whether the crystal would distort, since for such a vibration a real one under 20 cm⁻¹ can't be told from an imaginary one."]}}, "run_times": {"this_calculation": ["VASP, AM05 forces in one displaced cell for Γ phonons, 40 runs (20 atoms): from 3.1 min (60 k-points) to 47 min (216 k-points) on 16 vCPUs, summing to 8.4 h."]}}